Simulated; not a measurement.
{"formula": "Cd2GeTe4", "space_group": "I-4", "property": "effective masses", "method": {"name": "r²SCAN+rVV10 without spin–orbit coupling or phonons, as the bare bands' conductivity masses, averaged over each edge's carriers at 300 K", "program": "The DFT code and BoltzTraP2 26.3.1", "known_error": "In our tests against HSE06 with spin–orbit coupling, r²SCAN's mean masses were 8% off for the electrons of 12 semiconductors and 13% off for the holes of nine, which were mostly too light."}, "notes": ["A carrier's mass is the harmonic mean over directions.", "The distance to the next band is the least at one k-point, among the states within 0.1 eV of the edge.", "Spin–orbit coupling on its heavy atoms can change the masses markedly.", "Spin–orbit coupling splits a degenerate valence top, and can make the holes' density-of-states mass lighter.", "The remaining notes are on the crystal's structure and ground state.", "Without spin–orbit coupling, a narrow gap in r²SCAN+rVV10 of a compound of Sb, Te, Hg or Tl can be too wide as well as too narrow.", "With spin–orbit coupling a gap in r²SCAN+rVV10 is usually too narrow, so it needn't be nearer the real one than the gap without."], "structure": {"cell": {"a": 6.153, "c": 12.134}, "sites": [["Cd", "2a", 0, 0, 0], ["Cd", "2c", 0, 0.5, 0.25], ["Ge", "2b", 0, 0, 0.5], ["Te", "8g", 0.2009, 0.2626, 0.6341]], "relaxed_in": "r²SCAN+rVV10", "starting_structure": "a calculated one, made by putting other elements into a structure from the Materials Project or the Crystallography Open Database and relaxing it with the learned potential PET-OMat"}, "values": {"electron_mass_mₑ": 0.18, "electron_masses_by_direction_mₑ": {"in the ab plane": 0.17, "along c": 0.2}, "electron_density_of_states_mass_mₑ": 0.18, "effective_density_of_conduction_states_at_300_K_per_cm3": 1.9e+18, "conduction_bottom_at": "Γ", "distance_to_the_next_conduction_band_eV": 1.2, "hole_mass_mₑ": 0.47, "hole_masses_by_direction_mₑ": {"in the ab plane": 0.45, "along c": 0.51}, "hole_density_of_states_mass_mₑ": 1.2, "effective_density_of_valence_states_at_300_K_per_cm3": 3.2e+19, "valence_top_at": "Γ", "distance_to_the_next_valence_band_eV": 0.0}, "ground_state": {"method": "r²SCAN+rVV10", "program": "dft", "energy_above_hull_meV_per_atom": 5, "magnetic_order": "none"}, "notes_on_the_results": {"notes": ["Two bands meet at the valence top, to within 5 meV."]}, "run_times": {"this_property": ["r²SCAN+rVV10 single point with band energies (7 atoms, 5×5×5 k-mesh, bands at 39 k-points): 28 s on 4 vCPUs (Intel Xeon).", "r²SCAN+rVV10 single point with band energies, 5 runs (7 atoms, 5×5×5 k-mesh): from 16 s (bands at 222 k-points) to 24 s (bands at 320 k-points) on 16 vCPUs, summing to 1.7 min.", "BoltzTraP2, band interpolation and Boltzmann transport (7 atoms, 4 bands, 751 irreducible k-points): 18 s on 4 vCPUs (Intel Xeon).", "Together these used 30 vCPU-minutes."]}}